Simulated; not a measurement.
{"material": "Nb₃Ga on CdZnTe₂(001)", "family": "metallic compounds on III–V and II–VI semiconductors", "design": {"semiconductor": "CdZnTe2", "face": "(001)", "contact": "Nb3Ga"}, "name": "Nb₃Ga on CdZnTe₂(001)", "semiconductor": "CdZnTe2", "semiconductor_face": "(001)", "contact": "Nb3Ga", "contact_structure": "relaxed from COD 1522559", "contact_space_group": "Pm-3n", "spin": "none, so any magnetic order is left out", "terminating_element": null, "segregated_element": null, "method": "Periodic cells of alternating semiconductor and contact, each with two interfaces and its own orientation of the contact, which takes the strain. The learned potential PET-MAD chose each cell's endings and arrangement. Our DFT code then relaxed all but the semiconductor's middle in r²SCAN (PAW, 480 eV). A barrier joins r²SCAN's Fermi level to the bulk's HSE06 band edges through the electrostatic potential in that middle, with spin–orbit coupling in the valence edge. It and the interface energy are means of the cell's two interfaces. The interface energy is against the bulk semiconductor and the strained contact, whose strain energy is the learned potential's, at the chemical potentials given, which are in the middle of any range that is left free, and against the pure element for any added atoms. That with no reservoir has each cell at the potentials that favour it least, of those that the two crystals allow with the difference between the two mixed elements held as given. A relaxation has settled once its forces are under 0.12 eV/Å and the next step promises under 0.03 eV, or once they are under 0.35 eV/Å and two steps have gained under 0.03 eV.", "check_against_measurements": {"summary": "This method failed its comparison with measurements on such contacts. Against 47 published barriers of cleanly laid contacts on III–V crystals, nearly all pure metals and two on an antimony-covered face, it was 0.30 eV off (root mean square), and 0.19 eV too low on average. The difference between two contacts on one crystal was 0.22 eV off, which is worse than the 0.17 eV of predicting none, though the difference between two semiconductors under one metal did beat that. These compounds, the ordered alloys and interface energies are unchecked. So these values are this method's, and aren't known to be a real contact's.", "properties": {}}, "notes": ["every interface is clean and at 0 K; the search lets the outer 3 to 4 Å of each crystal mix, which for a reactive metal can take up most or all of the contact, as that may be only 11 Å thick", "the search is short and can miss the lowest arrangement, and the barriers have no image lowering or band bending", "the k-mesh is shifted to leave out the zone's centre, so states at a band's very edge aren't sampled; a negative barrier means that the Fermi level lies in the band, and its size is rough", "VASP supplied the band edges' small steps from the k-mesh to the true extrema, and the spin–orbit shift", "the two mixed elements' chemical potentials differ as the energies of formation of CdTe and ZnTe do, or as nearly as the contact allows", "CdZnTe₂ is an ordered crystal, which stands for the alloy with equal parts", "a parent compound's calculated gap is 0.2 to 0.4 eV too narrow, so this crystal's is probably narrower than the real alloy's", "the comparison with measurements above has no II–VI crystal; in a separate one, electron barriers on ZnS, ZnTe and CdTe were nearly 0.4 eV too low"], "caution": "Some of these results are doubtful; see the notes after them.", "electron_barrier_eV": 0.78, "hole_barrier_eV": 0.7, "hse06_band_gap_eV": 1.48, "interface_energy_J_per_m2": 0.76, "interface_energy_with_no_reservoir_J_per_m2": 1.11, "values_are": "means over the cells", "cells_without_a_result": 0, "barrier_standard_error_eV": 0.19, "barrier_standard_error_is": "from these cells' scatter", "chemical_potentials_against_the_elements_eV": {"Cd": -0.56, "Zn": -0.56, "Te": -0.56, "Nb": -0.16, "Ga": -0.47}, "cells": [{"contact_face": "(110)", "contact_strains_percent": [6.0, -0.1], "area_angstrom2": 119.8, "formula": "Cd24Ga18Nb70Te53Zn23", "electron_barrier_eV": 0.59, "hole_barrier_eV": 0.89, "interface_energy_J_per_m2": 0.69, "rough_electron_barriers_at_the_semiconductors_upper_and_lower_faces_from_the_field_in_its_middle_eV": [0.72, 0.45], "k_mesh": [4, 2, 1], "largest_force_eV_per_angstrom": 0.067, "relaxation_settled": true, "thickest_mixed_layer_angstrom": 0.1, "contact_atoms": 88, "contact_atoms_over_3.6_angstrom_from_the_semiconductors": 52, "structure_from_the_learned_potential": {"lattice_angstrom": [[8.936, 0.0, 0.0], [0.0, 13.403, 0.0], [1.803, -3.855, 39.166]], "species": ["Ga", "Ga", "Ga", "Ga", "Ga", "Ga", "Nb", "Nb", "Nb", "Nb", "Nb", "Nb", "Nb", "Nb", "Nb", "Nb", "Nb", "Nb", "Nb", "Nb", "Nb", "Nb", "Nb", "Nb", "Te", "Te", "Te", "Te", "Te", "Te", "Cd", "Cd", "Cd", "Cd", "Cd", "Cd", "Te", "Te", "Te", "Te", "Te", "Te", "Zn", "Zn", "Zn", "Zn", "Zn", "Zn", "Te", "Te", "Te", "Te", "Te", "Te", "Cd", "Cd", "Cd", "Cd", "Cd", "Cd", "Te", "Te", "Te", "Te", "Te", "Te", "Zn", "Zn", "Zn", "Zn", "Zn", "Zn", "Te", "Te", "Te", "Te", "Te", "Te", "Cd", "Cd", "Cd", "Cd", "Cd", "Cd", "Te", "Te", "Te", "Te", "Te", "Te", "Zn", "Zn", "Zn", "Zn", "Zn", "Zn", "Te", "Te", "Te", "Te", "Te", "Te", "Cd", "Cd", "Cd", "Cd", "Cd", "Cd", "Te", "Te", "Te", "Te", "Te", "Te", "Zn", "Zn", "Te", "Te", "Zn", "Zn", "Te", "Te", "Te", "Nb", "Zn", "Nb", "Nb", "Nb", "Nb", "Nb", "Nb", "Nb", "Nb", "Nb", "Nb", "Nb", "Nb", "Nb", "Nb", "Nb", "Ga", "Ga", "Ga", "Ga", "Ga", "Ga", "Nb", "Nb", "Nb", "Nb", "Nb", "Nb", "Nb", "Nb", "Nb", "Nb", "Nb", "Nb", "Nb", "Nb", "Nb", "Nb", "Nb", "Nb", "Ga", "Ga", "Ga", "Ga", "Ga", "Ga", "Nb", "Nb", "Nb", "Nb", "Nb", "Nb", "Nb", "Nb", "Nb", "Nb", "Nb", "Nb", "Nb", "Nb", "Nb", "Nb", "Nb", "Nb"], "cartesian_positions_angstrom": [[2.287, 11.154, -16.541], [6.733, 11.168, -16.538], [5.258, 6.67, -16.497], [3.77, 2.253, -16.481], [8.216, 2.228, -16.46], [0.806, 6.693, -16.476], [4.578, 9.511, -15.662], [4.44, 12.811, -15.656], [7.445, 8.325, -15.632], [1.578, 0.603, -15.613], [7.585, 5.061, -15.572], [1.439, 3.863, -15.57], [0.039, 11.162, -14.847], [1.574, 8.944, -14.853], [7.443, 13.381, -14.834], [4.517, 4.466, -14.792], [3.029, 6.72, -14.677], [5.992, 2.204, -14.643], [2.886, 11.591, -13.823], [6.12, 10.734, -13.822], [5.944, 7.211, -13.807], [3.073, 1.739, -13.792], [8.865, 2.673, -13.733], [0.164, 6.271, -13.742], [0.733, 13.313, -12.96], [8.283, 9.012, -12.971], [2.318, 4.407, -12.894], [5.138, 13.294, -12.902], [3.856, 9.021, -12.911], [6.713, 4.556, -12.889], [6.869, 1.958, -11.324], [2.081, 6.971, -11.284], [2.346, 11.276, -10.976], [6.636, 11.028, -10.97], [2.308, 1.951, -10.937], [6.615, 7.012, -10.935], [4.651, 2.23, -9.387], [-0.005, 2.215, -9.344], [4.281, 6.698, -9.367], [8.923, 6.725, -9.334], [0.017, 11.171, -9.316], [4.484, 11.167, -9.124], [-0.001, -0.014, -7.824], [8.935, 4.47, -7.838], [8.94, 8.953, -7.821], [4.485, 13.465, -7.807], [4.469, 4.46, -7.873], [4.452, 8.872, -7.802], [6.702, 0.0, -6.376], [6.702, 4.468, -6.376], [6.702, 8.936, -6.376], [2.234, 13.403, -6.376], [2.234, 4.468, -6.376], [2.234, 8.936, -6.376], [6.702, 11.169, -4.653], [6.702, 2.234, -4.653], [6.702, 6.702, -4.653], [2.234, 11.169, -4.653], [2.234, 2.234, -4.653], [2.234, 6.702, -4.653], [0.0, 11.169, -2.929], [8.936, 2.234, -2.929], [0.0, 6.702, -2.929], [4.468, 11.169, -2.929], [4.468, 2.234, -2.929], [4.468, 6.702, -2.929], [0.0, 0.0, -1.464], [8.936, 4.468, -1.464], [8.936, 8.936, -1.464], [4.468, 13.403, -1.464], [4.468, 4.468, -1.464], [4.468, 8.936, -1.464], [6.702, 0.0, 0.0], [6.702, 4.468, 0.0], [6.702, 8.936, 0.0], [2.234, 13.403, 0.0], [2.234, 4.468, 0.0], [2.234, 8.936, 0.0], [6.702, 11.169, 1.724], [6.702, 2.234, 1.724], [6.702, 6.702, 1.724], [2.234, 11.169, 1.724], [2.234, 2.234, 1.724], [2.234, 6.702, 1.724], [0.0, 11.169, 3.447], [8.936, 2.234, 3.447], [0.0, 6.702, 3.447], [4.468, 11.169, 3.447], [4.468, 2.234, 3.447], [4.468, 6.702, 3.447], [0.0, 0.0, 4.912], [8.936, 4.468, 4.912], [8.936, 8.936, 4.912], [4.468, 13.403, 4.912], [4.468, 4.468, 4.912], [4.468, 8.936, 4.912], [6.702, 0.0, 6.376], [6.702, 4.468, 6.376], [6.702, 8.936, 6.376], [2.234, 13.403, 6.376], [2.234, 4.468, 6.376], [2.234, 8.936, 6.376], [6.872, 11.141, 8.031], [6.549, 2.193, 8.086], [6.683, 6.721, 8.072], [2.151, 11.152, 8.112], [2.392, 2.225, 8.221], [2.128, 6.687, 8.122], [4.561, 11.291, 9.473], [8.916, 11.635, 9.816], [8.833, 6.743, 9.847], [8.83, 2.269, 9.763], [4.428, 6.676, 9.92], [4.639, 2.816, 10.102], [4.822, 9.101, 10.704], [8.098, 4.41, 11.131], [2.432, 13.248, 11.486], [2.416, 9.479, 11.998], [8.693, 0.802, 11.978], [5.731, 5.241, 12.011], [7.195, 9.375, 12.07], [1.77, 4.838, 12.206], [5.82, 13.094, 12.478], [6.365, 2.548, 12.657], [3.43, 2.565, 12.765], [0.498, 11.415, 12.705], [0.285, 7.472, 12.758], [3.618, 7.021, 12.82], [3.323, 11.8, 13.774], [7.847, 5.081, 13.85], [4.818, 9.496, 13.839], [0.392, 2.89, 13.861], [6.316, 7.312, 13.928], [1.776, 0.61, 14.029], [7.817, 13.374, 14.467], [4.801, 4.526, 14.501], [1.753, 8.96, 14.654], [4.892, 1.238, 14.61], [7.947, 10.075, 14.672], [1.891, 5.853, 14.762], [7.022, 2.843, 15.439], [1.09, 11.754, 15.533], [8.572, 7.316, 15.55], [4.064, 7.354, 15.57], [2.618, 2.849, 15.606], [5.588, 11.716, 15.597], [0.332, 4.468, 16.365], [3.358, 0.013, 16.382], [6.311, 8.972, 16.385], [0.318, 1.178, 16.385], [3.353, 10.122, 16.394], [6.285, 5.592, 16.337], [6.316, 0.611, 17.186], [0.343, 9.568, 17.284], [3.337, 5.07, 17.245], [7.797, 11.787, 17.334], [1.832, 7.319, 17.363], [4.842, 2.832, 17.303], [7.795, 3.368, 18.211], [1.841, 12.336, 18.257], [4.827, 7.857, 18.256], [1.838, 2.284, 18.26], [4.807, 11.232, 18.276], [7.78, 6.753, 18.232], [4.097, 0.62, 19.094], [7.058, 9.552, 19.102], [1.1, 5.062, 19.084], [8.536, 0.601, 19.104], [2.588, 9.563, 19.101], [5.568, 5.062, 19.08], [6.316, 2.296, 19.949], [0.349, 11.251, 19.962], [3.339, 6.77, 19.937], [6.319, 12.338, 19.963], [0.361, 7.854, 19.947], [3.348, 3.38, 19.947], [3.323, 11.796, 20.874], [6.314, 7.3, 20.843], [0.364, 2.826, 20.861], [4.822, 9.56, 20.937], [7.798, 5.057, 20.916], [1.841, 0.604, 20.949], [4.852, 1.159, 21.841], [7.82, 10.111, 21.835], [1.864, 5.634, 21.806], [7.778, 0.052, 21.843], [1.819, 8.987, 21.815], [4.807, 4.496, 21.816]]}, "structure_relaxed_in_r2scan": {"lattice_angstrom": [[8.936, 0.0, 0.0], [0.0, 13.403, 0.0], [1.781, -3.851, 39.124]], "species": ["Ga", "Ga", "Ga", "Ga", "Ga", "Ga", "Nb", "Nb", "Nb", "Nb", "Nb", "Nb", "Nb", "Nb", "Nb", "Nb", "Nb", "Nb", "Nb", "Nb", "Nb", "Nb", "Nb", "Nb", "Te", "Te", "Te", "Te", "Te", "Te", "Cd", "Cd", "Cd", "Cd", "Cd", "Cd", "Te", "Te", "Te", "Te", "Te", "Te", "Zn", "Zn", "Zn", "Zn", "Zn", "Zn", "Te", "Te", "Te", "Te", "Te", "Te", "Cd", "Cd", "Cd", "Cd", "Cd", "Cd", "Te", "Te", "Te", "Te", "Te", "Te", "Zn", "Zn", "Zn", "Zn", "Zn", "Zn", "Te", "Te", "Te", "Te", "Te", "Te", "Cd", "Cd", "Cd", "Cd", "Cd", "Cd", "Te", "Te", "Te", "Te", "Te", "Te", "Zn", "Zn", "Zn", "Zn", "Zn", "Zn", "Te", "Te", "Te", "Te", "Te", "Te", "Cd", "Cd", "Cd", "Cd", "Cd", "Cd", "Te", "Te", "Te", "Te", "Te", "Te", "Zn", "Zn", "Te", "Te", "Zn", "Zn", "Te", "Te", "Te", "Nb", "Zn", "Nb", "Nb", "Nb", "Nb", "Nb", "Nb", "Nb", "Nb", "Nb", "Nb", "Nb", "Nb", "Nb", "Nb", "Nb", "Ga", "Ga", "Ga", "Ga", "Ga", "Ga", "Nb", "Nb", "Nb", "Nb", "Nb", "Nb", "Nb", "Nb", "Nb", "Nb", "Nb", "Nb", "Nb", "Nb", "Nb", "Nb", "Nb", "Nb", "Ga", "Ga", "Ga", "Ga", "Ga", "Ga", "Nb", "Nb", "Nb", "Nb", "Nb", "Nb", "Nb", "Nb", "Nb", "Nb", "Nb", "Nb", "Nb", "Nb", "Nb", "Nb", "Nb", "Nb"], "cartesian_positions_angstrom": [[2.291, 11.138, -16.535], [6.728, 11.186, -16.53], [5.277, 6.666, -16.506], [3.748, 2.259, -16.497], [8.231, 2.222, -16.477], [0.797, 6.709, -16.493], [4.605, 9.515, -15.646], [4.418, 12.797, -15.645], [7.457, 8.302, -15.61], [1.572, 0.621, -15.601], [7.597, 5.081, -15.583], [1.43, 3.853, -15.574], [0.038, 11.162, -14.857], [1.567, 8.926, -14.857], [7.456, 13.404, -14.852], [4.518, 4.461, -14.858], [3.033, 6.723, -14.709], [5.994, 2.202, -14.675], [2.882, 11.565, -13.829], [6.125, 10.747, -13.83], [5.926, 7.225, -13.82], [3.092, 1.712, -13.812], [8.853, 2.659, -13.736], [0.19, 6.277, -13.755], [0.76, 13.305, -12.936], [8.256, 9.011, -12.937], [2.332, 4.402, -12.919], [5.143, 13.289, -12.897], [3.859, 9.022, -12.899], [6.714, 4.558, -12.917], [6.899, 1.954, -11.401], [2.048, 6.979, -11.367], [2.299, 11.267, -10.986], [6.666, 11.041, -10.983], [2.323, 2.001, -10.959], [6.578, 6.961, -10.947], [4.674, 2.23, -9.398], [0.004, 2.216, -9.349], [4.249, 6.7, -9.372], [8.911, 6.721, -9.346], [0.013, 11.168, -9.291], [4.479, 11.168, -9.163], [-0.003, 0.002, -7.826], [8.934, 4.471, -7.849], [8.939, 8.932, -7.825], [4.481, 13.469, -7.828], [4.467, 4.456, -7.88], [4.454, 8.875, -7.822], [6.702, 0.0, -6.376], [6.702, 4.468, -6.376], [6.702, 8.936, -6.376], [2.234, 13.403, -6.376], [2.234, 4.468, -6.376], [2.234, 8.936, -6.376], [6.702, 11.169, -4.653], [6.702, 2.234, -4.653], [6.702, 6.702, -4.653], [2.234, 11.169, -4.653], [2.234, 2.234, -4.653], [2.234, 6.702, -4.653], [0.0, 11.169, -2.929], [8.936, 2.234, -2.929], [0.0, 6.702, -2.929], [4.468, 11.169, -2.929], [4.468, 2.234, -2.929], [4.468, 6.702, -2.929], [0.0, 0.0, -1.464], [8.936, 4.468, -1.464], [8.936, 8.936, -1.464], [4.468, 13.403, -1.464], [4.468, 4.468, -1.464], [4.468, 8.936, -1.464], [6.702, 0.0, 0.0], [6.702, 4.468, 0.0], [6.702, 8.936, 0.0], [2.234, 13.403, 0.0], [2.234, 4.468, 0.0], [2.234, 8.936, 0.0], [6.702, 11.169, 1.724], [6.702, 2.234, 1.724], [6.702, 6.702, 1.724], [2.234, 11.169, 1.724], [2.234, 2.234, 1.724], [2.234, 6.702, 1.724], [0.0, 11.169, 3.447], [8.936, 2.234, 3.447], [0.0, 6.702, 3.447], [4.468, 11.169, 3.447], [4.468, 2.234, 3.447], [4.468, 6.702, 3.447], [0.0, 0.0, 4.912], [8.936, 4.468, 4.912], [8.936, 8.936, 4.912], [4.468, 13.403, 4.912], [4.468, 4.468, 4.912], [4.468, 8.936, 4.912], [6.702, 0.0, 6.376], [6.702, 4.468, 6.376], [6.702, 8.936, 6.376], [2.234, 13.403, 6.376], [2.234, 4.468, 6.376], [2.234, 8.936, 6.376], [6.874, 11.141, 8.057], [6.558, 2.194, 8.106], [6.713, 6.719, 8.076], [2.198, 11.152, 8.11], [2.338, 2.237, 8.238], [2.177, 6.684, 8.107], [4.571, 11.232, 9.526], [8.953, 11.695, 9.816], [8.894, 6.848, 9.81], [8.813, 2.369, 9.797], [4.473, 6.621, 9.924], [4.635, 2.755, 10.146], [4.9, 9.036, 10.796], [8.081, 4.572, 11.123], [2.476, 13.262, 11.563], [2.413, 9.428, 11.992], [8.766, 0.861, 12.01], [5.679, 5.19, 11.999], [7.266, 9.427, 12.095], [1.769, 4.841, 12.256], [5.905, 13.062, 12.528], [6.392, 2.545, 12.716], [3.41, 2.555, 12.751], [0.54, 11.395, 12.687], [0.272, 7.456, 12.757], [3.607, 7.003, 12.806], [3.324, 11.725, 13.809], [7.818, 5.102, 13.859], [4.823, 9.445, 13.808], [0.376, 2.931, 13.904], [6.308, 7.328, 13.931], [1.749, 0.651, 14.059], [7.832, 13.403, 14.54], [4.73, 4.502, 14.512], [1.743, 8.967, 14.654], [4.878, 1.249, 14.638], [7.946, 10.093, 14.721], [1.849, 5.903, 14.808], [7.001, 2.878, 15.48], [1.077, 11.764, 15.564], [8.54, 7.328, 15.583], [4.05, 7.374, 15.596], [2.618, 2.82, 15.654], [5.593, 11.688, 15.612], [0.36, 4.457, 16.38], [3.391, -0.028, 16.352], [6.314, 8.957, 16.393], [0.268, 1.167, 16.41], [3.302, 10.118, 16.379], [6.239, 5.604, 16.342], [6.295, 0.622, 17.176], [0.324, 9.57, 17.282], [3.332, 5.076, 17.228], [7.793, 11.79, 17.344], [1.827, 7.308, 17.366], [4.836, 2.844, 17.316], [7.75, 3.433, 18.232], [1.809, 12.379, 18.269], [4.803, 7.912, 18.273], [1.833, 2.253, 18.266], [4.802, 11.213, 18.278], [7.777, 6.738, 18.254], [4.079, 0.632, 19.07], [7.036, 9.558, 19.099], [1.084, 5.077, 19.078], [8.516, 0.592, 19.104], [2.576, 9.537, 19.076], [5.557, 5.062, 19.09], [6.323, 2.249, 19.906], [0.367, 11.201, 19.917], [3.363, 6.704, 19.902], [6.273, 12.377, 19.915], [0.301, 7.873, 19.911], [3.297, 3.41, 19.909], [3.293, 11.791, 20.795], [6.303, 7.31, 20.791], [0.353, 2.829, 20.784], [4.795, 9.578, 20.911], [7.784, 5.05, 20.904], [1.833, 0.608, 20.935], [4.803, 1.191, 21.785], [7.77, 10.148, 21.805], [1.811, 5.663, 21.767], [7.786, 0.032, 21.792], [1.828, 8.97, 21.764], [4.813, 4.482, 21.782]]}}, {"contact_face": "(100)", "contact_strains_percent": [-3.2, -3.2], "area_angstrom2": 99.8, "formula": "Cd20Ga21Nb60Te45Zn19", "electron_barrier_eV": 0.97, "hole_barrier_eV": 0.51, "interface_energy_J_per_m2": 0.84, "rough_electron_barriers_at_the_semiconductors_upper_and_lower_faces_from_the_field_in_its_middle_eV": [1.1, 0.84], "k_mesh": [4, 4, 1], "largest_force_eV_per_angstrom": 0.084, "relaxation_settled": true, "thickest_mixed_layer_angstrom": 0.5, "contact_atoms": 81, "contact_atoms_over_3.6_angstrom_from_the_semiconductors": 48, "structure_from_the_learned_potential": {"lattice_angstrom": [[4.468, 8.936, 0.0], [-8.936, 4.468, 0.0], [3.322, 0.056, 40.471]], "species": ["Nb", "Nb", "Nb", "Nb", "Nb", "Ga", "Ga", "Ga", "Nb", "Ga", "Nb", "Nb", "Nb", "Nb", "Nb", "Nb", "Nb", "Nb", "Nb", "Te", "Ga", "Te", "Te", "Te", "Te", "Cd", "Cd", "Cd", "Cd", "Cd", "Te", "Te", "Te", "Te", "Te", "Zn", "Zn", "Zn", "Zn", "Zn", "Te", "Te", "Te", "Te", "Te", "Cd", "Cd", "Cd", "Cd", "Cd", "Te", "Te", "Te", "Te", "Te", "Zn", "Zn", "Zn", "Zn", "Zn", "Te", "Te", "Te", "Te", "Te", "Cd", "Cd", "Cd", "Cd", "Cd", "Te", "Te", "Te", "Te", "Te", "Zn", "Zn", "Zn", "Zn", "Zn", "Te", "Te", "Te", "Te", "Te", "Cd", "Cd", "Cd", "Cd", "Cd", "Te", "Te", "Te", "Te", "Te", "Zn", "Zn", "Zn", "Te", "Te", "Te", "Te", "Te", "Nb", "Zn", "Nb", "Nb", "Nb", "Nb", "Nb", "Nb", "Ga", "Nb", "Ga", "Nb", "Ga", "Ga", "Nb", "Nb", "Nb", "Nb", "Ga", "Ga", "Nb", "Nb", "Nb", "Ga", "Nb", "Ga", "Nb", "Nb", "Nb", "Nb", "Nb", "Nb", "Nb", "Nb", "Ga", "Ga", "Ga", "Ga", "Nb", "Nb", "Nb", "Nb", "Nb", "Nb", "Nb", "Nb", "Nb", "Nb", "Nb", "Nb", "Ga", "Ga", "Ga", "Ga", "Nb", "Nb", "Nb", "Nb", "Nb", "Nb", "Nb", "Nb"], "cartesian_positions_angstrom": [[-0.096, 11.09, -16.257], [4.384, 8.888, -16.188], [2.107, 4.4, -16.2], [-2.341, 6.653, -16.202], [-4.632, 4.977, -15.236], [-4.639, 7.681, -15.148], [-2.253, 12.122, -15.118], [2.121, 10.073, -15.119], [-0.077, 2.791, -15.118], [-0.067, 5.633, -15.113], [-0.015, 8.323, -15.1], [-4.568, 10.505, -15.042], [-2.399, 3.892, -14.992], [-2.285, 9.371, -14.951], [2.247, 7.171, -14.736], [-6.927, 6.074, -14.715], [-0.05, 11.14, -13.608], [2.043, 4.364, -13.587], [-2.422, 6.604, -13.554], [-4.183, 12.98, -13.322], [1.831, 9.116, -12.764], [-4.249, 8.818, -12.623], [-0.696, 4.363, -12.619], [-4.453, 4.778, -12.469], [-0.899, 8.692, -12.394], [2.126, 6.621, -11.489], [-6.756, 6.763, -11.439], [-2.184, 11.348, -11.2], [-2.269, 2.07, -10.955], [-2.299, 6.523, -10.575], [-4.522, 11.2, -9.496], [0.069, 2.173, -9.374], [0.161, 6.653, -9.261], [-0.042, 11.209, -9.22], [-4.687, 6.753, -9.197], [-4.476, 4.507, -7.78], [-4.47, 9.043, -7.863], [-0.0, -0.05, -7.886], [0.018, 4.39, -7.843], [0.008, 8.928, -7.816], [-6.702, 4.468, -6.376], [2.234, 4.468, -6.376], [2.234, 8.936, -6.376], [-2.234, 4.468, -6.376], [-2.234, 8.936, -6.376], [-2.234, 11.169, -4.653], [-6.702, 6.702, -4.653], [2.234, 6.702, -4.653], [-2.234, 2.234, -4.653], [-2.234, 6.702, -4.653], [0.0, 11.169, -2.929], [-4.468, 6.702, -2.929], [-4.468, 11.169, -2.929], [0.0, 2.234, -2.929], [0.0, 6.702, -2.929], [-4.468, 4.468, -1.464], [-4.468, 8.936, -1.464], [0.0, 0.0, -1.464], [0.0, 4.468, -1.464], [0.0, 8.936, -1.464], [-6.702, 4.468, 0.0], [2.234, 4.468, 0.0], [2.234, 8.936, 0.0], [-2.234, 4.468, 0.0], [-2.234, 8.936, 0.0], [-2.234, 11.169, 1.724], [-6.702, 6.702, 1.724], [2.234, 6.702, 1.724], [-2.234, 2.234, 1.724], [-2.234, 6.702, 1.724], [0.0, 11.169, 3.447], [-4.468, 6.702, 3.447], [-4.468, 11.169, 3.447], [0.0, 2.234, 3.447], [0.0, 6.702, 3.447], [-4.468, 4.468, 4.912], [-4.468, 8.936, 4.912], [0.0, 0.0, 4.912], [0.0, 4.468, 4.912], [0.0, 8.936, 4.912], [-6.702, 4.468, 6.376], [2.234, 4.468, 6.376], [2.234, 8.936, 6.376], [-2.234, 4.468, 6.376], [-2.234, 8.936, 6.376], [-2.251, 11.169, 8.136], [-6.858, 6.699, 8.06], [2.328, 6.707, 8.141], [-2.316, 2.235, 8.123], [-2.079, 6.709, 8.099], [-0.069, 1.988, 9.836], [-4.482, 6.685, 9.674], [-0.048, 11.011, 9.881], [-4.431, 11.305, 9.924], [0.092, 6.9, 9.935], [-0.038, 4.426, 10.473], [-4.602, 8.973, 10.904], [-4.43, 4.388, 10.923], [-2.126, 4.688, 12.348], [2.05, 4.171, 12.388], [2.14, 8.939, 12.396], [-6.09, 4.368, 13.206], [-2.977, 8.978, 13.212], [0.946, 6.59, 13.487], [-1.433, 2.329, 13.683], [-3.499, 6.14, 14.804], [-5.736, 7.191, 14.812], [-3.484, 11.678, 14.844], [-1.252, 10.66, 14.876], [0.998, 9.481, 14.997], [3.182, 8.346, 15.0], [-5.746, 10.09, 15.007], [-1.236, 5.002, 15.032], [-1.134, 7.751, 14.991], [0.967, 3.91, 15.055], [-8.059, 5.601, 15.103], [-3.469, 3.292, 15.155], [-3.508, 8.893, 16.062], [-5.719, 4.474, 16.108], [1.02, 6.676, 16.156], [-1.279, 2.226, 16.306], [-2.378, 11.154, 17.475], [-4.613, 6.689, 17.471], [-6.256, 8.937, 17.5], [-0.726, 8.922, 17.49], [-1.838, 6.722, 17.5], [2.09, 8.917, 17.595], [-5.163, 11.137, 17.544], [-0.138, 4.464, 17.607], [-8.495, 4.448, 17.567], [-7.388, 6.676, 17.569], [-2.954, 4.463, 17.578], [-4.068, 2.228, 17.627], [-5.723, 4.458, 18.856], [-1.26, 2.218, 18.904], [-3.497, 8.918, 18.813], [0.968, 6.696, 18.87], [-3.499, 3.342, 20.214], [-7.949, 5.574, 20.2], [-1.264, 7.81, 20.168], [-5.725, 10.046, 20.184], [-3.527, 6.147, 20.171], [0.966, 3.916, 20.199], [-1.276, 10.598, 20.179], [3.209, 8.367, 20.21], [-5.711, 7.253, 20.167], [-1.256, 5.019, 20.196], [-3.458, 11.705, 20.182], [0.985, 9.465, 20.212], [-5.727, 4.459, 21.534], [-1.263, 2.218, 21.512], [-3.495, 8.929, 21.52], [0.973, 6.7, 21.54], [-4.633, 6.704, 22.816], [-0.146, 4.465, 22.792], [-2.35, 11.156, 22.865], [2.11, 8.917, 22.848], [-2.991, 4.455, 22.844], [-7.406, 6.695, 22.817], [-0.697, 8.902, 22.85], [-5.135, 11.157, 22.8], [-1.857, 6.713, 22.773], [-6.285, 8.958, 22.862], [-4.039, 2.213, 22.849], [-8.47, 4.463, 22.869]]}, "structure_relaxed_in_r2scan": {"lattice_angstrom": [[4.468, 8.936, 0.0], [-8.936, 4.468, 0.0], [3.268, 0.032, 40.498]], "species": ["Nb", "Nb", "Nb", "Nb", "Nb", "Ga", "Ga", "Ga", "Nb", "Ga", "Nb", "Nb", "Nb", "Nb", "Nb", "Nb", "Nb", "Nb", "Nb", "Te", "Ga", "Te", "Te", "Te", "Te", "Cd", "Cd", "Cd", "Cd", "Cd", "Te", "Te", "Te", "Te", "Te", "Zn", "Zn", "Zn", "Zn", "Zn", "Te", "Te", "Te", "Te", "Te", "Cd", "Cd", "Cd", "Cd", "Cd", "Te", "Te", "Te", "Te", "Te", "Zn", "Zn", "Zn", "Zn", "Zn", "Te", "Te", "Te", "Te", "Te", "Cd", "Cd", "Cd", "Cd", "Cd", "Te", "Te", "Te", "Te", "Te", "Zn", "Zn", "Zn", "Zn", "Zn", "Te", "Te", "Te", "Te", "Te", "Cd", "Cd", "Cd", "Cd", "Cd", "Te", "Te", "Te", "Te", "Te", "Zn", "Zn", "Zn", "Te", "Te", "Te", "Te", "Te", "Nb", "Zn", "Nb", "Nb", "Nb", "Nb", "Nb", "Nb", "Ga", "Nb", "Ga", "Nb", "Ga", "Ga", "Nb", "Nb", "Nb", "Nb", "Ga", "Ga", "Nb", "Nb", "Nb", "Ga", "Nb", "Ga", "Nb", "Nb", "Nb", "Nb", "Nb", "Nb", "Nb", "Nb", "Ga", "Ga", "Ga", "Ga", "Nb", "Nb", "Nb", "Nb", "Nb", "Nb", "Nb", "Nb", "Nb", "Nb", "Nb", "Nb", "Ga", "Ga", "Ga", "Ga", "Nb", "Nb", "Nb", "Nb", "Nb", "Nb", "Nb", "Nb"], "cartesian_positions_angstrom": [[-0.077, 11.097, -16.295], [4.395, 8.883, -16.174], [2.118, 4.406, -16.212], [-2.347, 6.656, -16.239], [-4.637, 4.985, -15.307], [-4.649, 7.675, -15.157], [-2.224, 12.098, -15.144], [2.146, 10.128, -15.158], [-0.064, 2.797, -15.109], [-0.06, 5.673, -15.128], [0.029, 8.377, -15.113], [-4.554, 10.528, -15.038], [-2.426, 3.916, -14.972], [-2.296, 9.324, -14.994], [2.251, 7.152, -14.686], [-6.896, 6.09, -14.642], [0.017, 11.107, -13.576], [2.054, 4.392, -13.621], [-2.415, 6.605, -13.58], [-4.17, 12.98, -13.314], [1.846, 9.134, -12.787], [-4.234, 8.854, -12.648], [-0.672, 4.366, -12.623], [-4.433, 4.77, -12.535], [-0.885, 8.675, -12.426], [2.132, 6.607, -11.508], [-6.769, 6.806, -11.466], [-2.198, 11.304, -11.227], [-2.284, 2.107, -10.969], [-2.293, 6.503, -10.561], [-4.522, 11.204, -9.491], [0.06, 2.167, -9.378], [0.169, 6.655, -9.257], [-0.051, 11.219, -9.225], [-4.697, 6.757, -9.217], [-4.477, 4.519, -7.787], [-4.466, 9.042, -7.867], [0.002, -0.052, -7.885], [0.015, 4.39, -7.844], [0.004, 8.934, -7.819], [-6.702, 4.468, -6.376], [2.234, 4.468, -6.376], [2.234, 8.936, -6.376], [-2.234, 4.468, -6.376], [-2.234, 8.936, -6.376], [-2.234, 11.169, -4.653], [-6.702, 6.702, -4.653], [2.234, 6.702, -4.653], [-2.234, 2.234, -4.653], [-2.234, 6.702, -4.653], [0.0, 11.169, -2.929], [-4.468, 6.702, -2.929], [-4.468, 11.169, -2.929], [0.0, 2.234, -2.929], [0.0, 6.702, -2.929], [-4.468, 4.468, -1.464], [-4.468, 8.936, -1.464], [0.0, 0.0, -1.464], [0.0, 4.468, -1.464], [0.0, 8.936, -1.464], [-6.702, 4.468, 0.0], [2.234, 4.468, 0.0], [2.234, 8.936, 0.0], [-2.234, 4.468, 0.0], [-2.234, 8.936, 0.0], [-2.234, 11.169, 1.724], [-6.702, 6.702, 1.724], [2.234, 6.702, 1.724], [-2.234, 2.234, 1.724], [-2.234, 6.702, 1.724], [0.0, 11.169, 3.447], [-4.468, 6.702, 3.447], [-4.468, 11.169, 3.447], [0.0, 2.234, 3.447], [0.0, 6.702, 3.447], [-4.468, 4.468, 4.912], [-4.468, 8.936, 4.912], [0.0, 0.0, 4.912], [0.0, 4.468, 4.912], [0.0, 8.936, 4.912], [-6.702, 4.468, 6.376], [2.234, 4.468, 6.376], [2.234, 8.936, 6.376], [-2.234, 4.468, 6.376], [-2.234, 8.936, 6.376], [-2.181, 11.174, 8.141], [-6.834, 6.696, 8.056], [2.365, 6.714, 8.113], [-2.288, 2.238, 8.133], [-2.108, 6.706, 8.09], [-0.03, 1.981, 9.839], [-4.473, 6.705, 9.708], [0.006, 11.044, 9.923], [-4.404, 11.354, 9.873], [0.107, 6.909, 9.894], [0.072, 4.426, 10.411], [-4.568, 9.032, 10.863], [-4.382, 4.421, 10.993], [-1.94, 4.726, 12.371], [2.089, 4.196, 12.44], [2.11, 8.716, 12.424], [-6.121, 4.469, 13.163], [-2.979, 9.134, 13.125], [0.652, 6.473, 13.294], [-1.517, 2.3, 13.662], [-3.529, 6.134, 14.735], [-5.832, 7.112, 14.78], [-3.555, 11.658, 14.768], [-1.264, 10.619, 14.899], [0.972, 9.455, 14.96], [3.133, 8.324, 15.028], [-5.86, 10.045, 14.986], [-1.284, 4.99, 15.1], [-1.212, 7.761, 15.001], [0.874, 3.851, 15.062], [-8.135, 5.541, 15.083], [-3.508, 3.292, 15.181], [-3.595, 8.855, 15.96], [-5.784, 4.432, 16.066], [0.939, 6.673, 16.186], [-1.319, 2.192, 16.288], [-2.433, 11.103, 17.459], [-4.646, 6.642, 17.423], [-6.279, 8.894, 17.478], [-0.775, 8.873, 17.515], [-1.876, 6.698, 17.485], [2.041, 8.888, 17.613], [-5.209, 11.078, 17.524], [-0.168, 4.422, 17.621], [-8.52, 4.41, 17.583], [-7.428, 6.605, 17.529], [-3.003, 4.416, 17.624], [-4.108, 2.206, 17.614], [-5.758, 4.412, 18.851], [-1.293, 2.177, 18.908], [-3.539, 8.861, 18.811], [0.944, 6.65, 18.856], [-3.539, 3.302, 20.22], [-7.984, 5.523, 20.187], [-1.312, 7.776, 20.172], [-5.767, 10.0, 20.177], [-3.605, 6.128, 20.264], [0.93, 3.87, 20.228], [-1.351, 10.574, 20.174], [3.173, 8.329, 20.19], [-5.724, 7.207, 20.07], [-1.299, 4.982, 20.126], [-3.479, 11.628, 20.212], [0.928, 9.431, 20.21], [-5.769, 4.425, 21.56], [-1.295, 2.174, 21.503], [-3.548, 8.909, 21.547], [0.925, 6.681, 21.504], [-4.669, 6.677, 22.849], [-0.183, 4.429, 22.754], [-2.406, 11.134, 22.896], [2.055, 8.897, 22.83], [-3.033, 4.413, 22.826], [-7.445, 6.642, 22.755], [-0.76, 8.869, 22.9], [-5.206, 11.126, 22.756], [-1.879, 6.67, 22.745], [-6.324, 8.937, 22.935], [-4.09, 2.224, 22.83], [-8.512, 4.458, 22.91]]}}], "notes_on_the_results": {"notes": ["in cells 1 and 2 the two interfaces together are rich in the semiconductor's anions, as the search could choose among a face's endings and add atoms; a real contact with fewer to draw on could have another barrier", "the search could add or remove atoms at the chemical potentials given, as if from a reservoir, and the interface energy includes what that gained; had the two crystals been their only source, with pure elements left over or the alloy's proportions shifted, the same cells would give 1.11 J/m², or less if those elements reacted in turn", "along (001) this ordered alloy is a stack of pure planes, and the search tried only three of each face's four endings, so which parent compound's layer meets the contact, and a surplus of up to a plane, may come from that limit or from only a slight preference"]}, "run_times": ["structure search with the learned potential PET-MAD, 2 runs (165 to 188 atoms): 1,067 to 1,280 s each on 16 vCPUs (AMD EPYC).", "r²SCAN relaxation in our DFT code, 2 runs (165 to 188 atoms): 483 to 943 s each on 60 vCPUs (AMD EPYC, Intel Xeon).", "r²SCAN single point in our DFT code (188 atoms): 1,044 s on 60 vCPUs (Intel Xeon).", "r²SCAN single point in our DFT code (165 atoms): 271 s on 60 vCPUs (AMD EPYC)."]}